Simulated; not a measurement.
{"formula": "Ba(IO3)2·H2O", "space_group": "C2/c", "property": "spin–orbit splittings at the band edges", "method": {"name": "r²SCAN with spin–orbit coupling", "program": "dft", "known_error": "In our tests on 11 semiconductors with no atom heavier than tellurium, r²SCAN's split-off energies were typically 5% under the measured ones (in Carrier and Wei, arXiv:cond-mat/0403409), while its gaps are usually too narrow, and its spin splittings have had only one test against measurement (Sakano et al., arXiv:1205.3005)."}, "notes": ["The bands, and so the gap, were made self-consistent with spin–orbit coupling, with no atom moved.", "The crystal has an inversion, which with time reversal keeps every level twofold, so no band's spins are split.", "Coordinates of k are in the reciprocal axes of the conventional cell.", "The remaining notes are on the crystal's structure and ground state.", "The gap in r²SCAN is typically 20 to 30% too narrow, by our tests."], "structure": {"cell": {"a": 13.22, "b": 8.024, "c": 9.031, "beta": 131.3}, "sites": [["Ba", "4e", 0, 0.14, 0.25], ["H", "8f", 0.033, 0.2647, 0.8625], ["I", "8f", 0.1861, 0.4641, 0.6961], ["O", "4e", 0, 0.8045, 0.25], ["O", "8f", 0.0871, 0.3444, 0.0926], ["O", "8f", 0.1467, 0.0493, 0.6335], ["O", "8f", 0.1847, 0.4076, 0.5007]], "relaxed_in": "r²SCAN", "starting_structure": "a measured one from the Crystallography Open Database"}, "values": {"r²SCAN_gap_without_the_coupling_eV": 4.25, "r²SCAN_gap_with_the_coupling_eV": 4.2, "valence_top_at": "near k = (0, 0.5, 0)", "conduction_bottom_at": "zone-boundary point k = (0.5, 0.5, 0)", "valence_spin_splitting_meV": 0, "valence_spin_splitting_coefficient_α_eV_Å": 0, "conduction_spin_splitting_meV": 0, "conduction_spin_splitting_coefficient_α_eV_Å": 0}, "ground_state": {"method": "r²SCAN", "program": "dft", "energy_above_hull_meV_per_atom": 0, "magnetic_order": "none"}, "notes_on_the_results": {"notes": ["Without the coupling, neither edge is a threefold level that lies clear of the other bands, so no split-off energy is given."]}, "run_times": {"this_property": ["r²SCAN+SOC single point with band energies (24 atoms, 3×3×3 k-mesh, with a search for the band edges over many further k-points): 24 s on 16 vCPUs (AMD EPYC)."]}}